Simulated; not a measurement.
{"formula": "LiTiP2O7", "space_group": "P2_1", "property": "infrared spectrum", "method": {"name": "r²SCAN+U (U = 1.4 eV on Ti), from the harmonic vibrations at Γ and the Born charges, with those charges from Berry phases, and with the electronic permittivity in HSE06", "program": "dft", "known_error": "In our tests of r²SCAN on 200 measured infrared and Raman lines of 41 crystals, half of the frequencies were within 1.6% and nine in ten within 7%, soft ones worst, but no intensity was compared with a measurement; none of those tests was on a magnet."}, "notes": ["In our tests HSE06's electronic permittivity was 5% below the measured one in MnO, and 7 to 25% below PBEsol+U's in four oxides.", "By symmetry, the optical modes are 32A + 31B, seen in both Raman and infrared spectra.", "Only a few kinds of bond are examined in naming a mode's motion, so it may also stretch others.", "The lines are at their harmonic, transverse frequencies. Stability away from Γ wasn't calculated. Intensities are areas, averaged over directions and for a mole of the formula as it's written. A relative one has the largest as 100. Brackets give the direction of the field that is absorbed. Only the main shares of the kinetic energy are given.", "The remaining notes are on the crystal's structure and ground state.", "r²SCAN+U can choose the wrong magnetic order, or give one to a crystal that really has none.", "A U can give moments to a compound with one d electron that really has none, as it does the metal SrVO₃, and VO₂, whose ions really pair."], "caution": "The crystal's structure or ground state is in some doubt; see the notes after the results.", "structure": {"cell": {"a": 4.912, "b": 8.226, "c": 7.006, "beta": 108.48}, "sites": [["Li", "2a", 0.1714, 0, 0.1648], ["Ti", "2a", 0.2077, 0.3575, 0.2272], ["P", "2a", 0.2183, 0.068, 0.5818], ["P", "2a", 0.4062, 0.6785, 0.0295], ["O", "2a", 0.039, 0.5259, 0.3524], ["O", "2a", 0.1328, 0.1548, 0.3806], ["O", "2a", 0.1995, 0.8211, 0.9898], ["O", "2a", 0.2493, 0.5166, 0.0093], ["O", "2a", 0.3893, 0.182, 0.0946], ["O", "2a", 0.404, 0.2003, 0.7395], ["O", "2a", 0.4012, 0.9201, 0.5808]], "relaxed_in": "r²SCAN+U (U = 1.4 eV on Ti)", "starting_structure": "a calculated one from the Materials Project"}, "values": {"infrared_active_lines": 63, "strongest_line_cm-1": 1079, "its_intensity_km_per_mol": 1374, "total_intensity_km_per_mol": 9661, "highest_polar_longitudinal_frequency_cm-1": 1249, "lines": [{"frequency_cm-1": 95, "symmetry": "A (∥ b)", "relative_intensity": 0, "raman_active": true, "kinetic_energy": "O 61%, P 31%"}, {"frequency_cm-1": 101, "symmetry": "B (⊥ b)", "relative_intensity": 0, "raman_active": true, "kinetic_energy": "O 88%"}, {"frequency_cm-1": 129, "symmetry": "A (∥ b)", "relative_intensity": 0, "raman_active": true, "kinetic_energy": "O 74%, P 18%"}, {"frequency_cm-1": 154, "symmetry": "A (∥ b)", "relative_intensity": 0, "raman_active": true, "kinetic_energy": "O 80%"}, {"frequency_cm-1": 154, "symmetry": "B (⊥ b)", "relative_intensity": 0, "raman_active": true, "kinetic_energy": "O 88%"}, {"frequency_cm-1": 156, "symmetry": "B (⊥ b)", "relative_intensity": 0, "raman_active": true, "kinetic_energy": "O 67%, P 27%"}, {"frequency_cm-1": 175, "symmetry": "A (∥ b)", "relative_intensity": 0, "raman_active": true, "kinetic_energy": "O 78%", "motion": "bends P₂O₇ groups"}, {"frequency_cm-1": 176, "symmetry": "A (∥ b)", "relative_intensity": 0, "raman_active": true, "kinetic_energy": "O 68%, P 18%", "motion": "turns P₂O₇ groups"}, {"frequency_cm-1": 194, "symmetry": "B (⊥ b)", "relative_intensity": 0, "raman_active": true, "kinetic_energy": "O 74%, P 16%", "motion": "turns P₂O₇ groups"}, {"frequency_cm-1": 202, "symmetry": "A (∥ b)", "relative_intensity": 2, "raman_active": true, "kinetic_energy": "O 51%, Ti 35%"}, {"frequency_cm-1": 206, "symmetry": "B (⊥ b)", "relative_intensity": 2, "raman_active": true, "kinetic_energy": "O 56%, Ti 22%"}, {"frequency_cm-1": 213, "symmetry": "B (⊥ b)", "relative_intensity": 2, "raman_active": true, "kinetic_energy": "O 64%"}, {"frequency_cm-1": 222, "symmetry": "A (∥ b)", "relative_intensity": 0, "raman_active": true, "kinetic_energy": "O 49%, Ti 28%"}, {"frequency_cm-1": 239, "symmetry": "A (∥ b)", "relative_intensity": 3, "raman_active": true, "kinetic_energy": "O 76%, Ti 18%"}, {"frequency_cm-1": 257, "symmetry": "B (⊥ b)", "relative_intensity": 15, "raman_active": true, "kinetic_energy": "Ti 33%, O 32%, Li 32%"}, {"frequency_cm-1": 263, "symmetry": "A (∥ b)", "relative_intensity": 0, "raman_active": true, "kinetic_energy": "O 42%, Li 35%"}, {"frequency_cm-1": 275, "symmetry": "A (∥ b)", "relative_intensity": 0, "raman_active": true, "kinetic_energy": "O 49%, Ti 40%"}, {"frequency_cm-1": 287, "symmetry": "B (⊥ b)", "relative_intensity": 0, "raman_active": true, "kinetic_energy": "O 38%, Li 34%, Ti 23%"}, {"frequency_cm-1": 302, "symmetry": "B (⊥ b)", "relative_intensity": 4, "raman_active": true, "kinetic_energy": "O 63%, Ti 19%", "motion": "bends P₂O₇ groups"}, {"frequency_cm-1": 313, "symmetry": "A (∥ b)", "relative_intensity": 2, "raman_active": true, "kinetic_energy": "Li 40%, O 38%"}, {"frequency_cm-1": 319, "symmetry": "A (∥ b)", "relative_intensity": 1, "raman_active": true, "kinetic_energy": "Li 67%, O 28%"}, {"frequency_cm-1": 324, "symmetry": "B (⊥ b)", "relative_intensity": 16, "raman_active": true, "kinetic_energy": "Ti 37%, O 31%, Li 25%"}, {"frequency_cm-1": 338, "symmetry": "B (⊥ b)", "relative_intensity": 2, "raman_active": true, "kinetic_energy": "O 51%, Li 37%"}, {"frequency_cm-1": 340, "symmetry": "A (∥ b)", "relative_intensity": 15, "raman_active": true, "kinetic_energy": "O 61%, Ti 29%"}, {"frequency_cm-1": 354, "symmetry": "B (⊥ b)", "relative_intensity": 55, "raman_active": true, "kinetic_energy": "O 52%, Ti 25%, Li 19%"}, {"frequency_cm-1": 376, "symmetry": "A (∥ b)", "relative_intensity": 12, "raman_active": true, "kinetic_energy": "O 79%", "motion": "bends P₂O₇ groups"}, {"frequency_cm-1": 379, "symmetry": "B (⊥ b)", "relative_intensity": 7, "raman_active": true, "kinetic_energy": "O 79%", "motion": "bends P₂O₇ groups"}, {"frequency_cm-1": 383, "symmetry": "A (∥ b)", "relative_intensity": 17, "raman_active": true, "kinetic_energy": "O 70%, Ti 21%", "motion": "bends P₂O₇ groups"}, {"frequency_cm-1": 395, "symmetry": "B (⊥ b)", "relative_intensity": 0, "raman_active": true, "kinetic_energy": "O 81%", "motion": "bends P₂O₇ groups"}, {"frequency_cm-1": 413, "symmetry": "B (⊥ b)", "relative_intensity": 6, "raman_active": true, "kinetic_energy": "O 70%, Ti 18%", "motion": "bends P₂O₇ groups"}, {"frequency_cm-1": 423, "symmetry": "A (∥ b)", "relative_intensity": 2, "raman_active": true, "kinetic_energy": "O 87%", "motion": "bends P₂O₇ groups"}, {"frequency_cm-1": 428, "symmetry": "B (⊥ b)", "relative_intensity": 2, "raman_active": true, "kinetic_energy": "O 77%, Li 16%", "motion": "bends P₂O₇ groups"}, {"frequency_cm-1": 448, "symmetry": "A (∥ b)", "relative_intensity": 1, "raman_active": true, "kinetic_energy": "O 82%", "motion": "bends P₂O₇ groups"}, {"frequency_cm-1": 462, "symmetry": "A (∥ b)", "relative_intensity": 10, "raman_active": true, "kinetic_energy": "Li 57%, O 36%"}, {"frequency_cm-1": 477, "symmetry": "B (⊥ b)", "relative_intensity": 0, "raman_active": true, "kinetic_energy": "Li 50%, O 31%"}, {"frequency_cm-1": 502, "symmetry": "B (⊥ b)", "relative_intensity": 0, "raman_active": true, "kinetic_energy": "O 80%, P 18%", "motion": "bends P₂O₇ groups"}, {"frequency_cm-1": 503, "symmetry": "A (∥ b)", "relative_intensity": 2, "raman_active": true, "kinetic_energy": "O 71%", "motion": "bends P₂O₇ groups"}, {"frequency_cm-1": 531, "symmetry": "B (⊥ b)", "relative_intensity": 12, "raman_active": true, "kinetic_energy": "O 65%, P 27%", "motion": "bends P₂O₇ groups"}, {"frequency_cm-1": 534, "symmetry": "A (∥ b)", "relative_intensity": 0, "raman_active": true, "kinetic_energy": "O 70%, P 24%", "motion": "bends P₂O₇ groups"}, {"frequency_cm-1": 543, "symmetry": "B (⊥ b)", "relative_intensity": 6, "raman_active": true, "kinetic_energy": "O 74%, P 20%", "motion": "bends P₂O₇ groups"}, {"frequency_cm-1": 554, "symmetry": "A (∥ b)", "relative_intensity": 0, "raman_active": true, "kinetic_energy": "O 62%, P 26%", "motion": "bends P₂O₇ groups"}, {"frequency_cm-1": 568, "symmetry": "A (∥ b)", "relative_intensity": 0, "raman_active": true, "kinetic_energy": "O 65%, P 26%", "motion": "bends P₂O₇ groups"}, {"frequency_cm-1": 575, "symmetry": "B (⊥ b)", "relative_intensity": 24, "raman_active": true, "kinetic_energy": "O 62%, P 30%", "motion": "bends P₂O₇ groups"}, {"frequency_cm-1": 585, "symmetry": "A (∥ b)", "relative_intensity": 6, "raman_active": true, "kinetic_energy": "O 67%, P 26%", "motion": "bends P₂O₇ groups"}, {"frequency_cm-1": 605, "symmetry": "B (⊥ b)", "relative_intensity": 18, "raman_active": true, "kinetic_energy": "O 69%, P 22%", "motion": "bends P₂O₇ groups"}, {"frequency_cm-1": 612, "symmetry": "A (∥ b)", "relative_intensity": 0, "raman_active": true, "kinetic_energy": "O 69%, P 26%", "motion": "bends P₂O₇ groups"}, {"frequency_cm-1": 627, "symmetry": "B (⊥ b)", "relative_intensity": 1, "raman_active": true, "kinetic_energy": "O 70%, P 20%", "motion": "bends P₂O₇ groups"}, {"frequency_cm-1": 754, "symmetry": "A (∥ b)", "relative_intensity": 8, "raman_active": true, "kinetic_energy": "P 53%, O 47%", "motion": "stretches P–O symmetrically"}, {"frequency_cm-1": 777, "symmetry": "B (⊥ b)", "relative_intensity": 1, "raman_active": true, "kinetic_energy": "O 49%, P 48%", "motion": "stretches P–O symmetrically"}, {"frequency_cm-1": 935, "symmetry": "A (∥ b)", "relative_intensity": 7, "raman_active": true, "kinetic_energy": "O 79%, P 21%", "motion": "stretches P–O"}, {"frequency_cm-1": 935, "symmetry": "B (⊥ b)", "relative_intensity": 79, "raman_active": true, "kinetic_energy": "O 79%, P 21%", "motion": "stretches P–O antisymmetrically"}, {"frequency_cm-1": 1024, "symmetry": "B (⊥ b)", "relative_intensity": 3, "raman_active": true, "kinetic_energy": "O 97%", "motion": "stretches P–O"}, {"frequency_cm-1": 1027, "symmetry": "A (∥ b)", "relative_intensity": 2, "raman_active": true, "kinetic_energy": "O 96%", "motion": "stretches P–O"}, {"frequency_cm-1": 1063, "symmetry": "A (∥ b)", "relative_intensity": 25, "raman_active": true, "kinetic_energy": "O 60%, P 40%", "motion": "stretches P–O antisymmetrically"}, {"frequency_cm-1": 1073, "symmetry": "B (⊥ b)", "relative_intensity": 38, "raman_active": true, "kinetic_energy": "O 80%, P 19%", "motion": "stretches P–O"}, {"frequency_cm-1": 1079, "symmetry": "B (⊥ b)", "relative_intensity": 100, "raman_active": true, "kinetic_energy": "O 58%, P 42%", "motion": "stretches P–O antisymmetrically"}, {"frequency_cm-1": 1082, "symmetry": "A (∥ b)", "relative_intensity": 24, "raman_active": true, "kinetic_energy": "O 60%, P 40%", "motion": "stretches P–O antisymmetrically"}, {"frequency_cm-1": 1084, "symmetry": "B (⊥ b)", "relative_intensity": 37, "raman_active": true, "kinetic_energy": "O 59%, P 41%", "motion": "stretches P–O antisymmetrically"}, {"frequency_cm-1": 1084, "symmetry": "A (∥ b)", "relative_intensity": 37, "raman_active": true, "kinetic_energy": "O 64%, P 36%", "motion": "stretches P–O antisymmetrically"}, {"frequency_cm-1": 1091, "symmetry": "A (∥ b)", "relative_intensity": 0, "raman_active": true, "kinetic_energy": "O 75%, P 24%", "motion": "stretches P–O"}, {"frequency_cm-1": 1112, "symmetry": "A (∥ b)", "relative_intensity": 43, "raman_active": true, "kinetic_energy": "O 58%, P 42%", "motion": "stretches P–O antisymmetrically"}, {"frequency_cm-1": 1118, "symmetry": "B (⊥ b)", "relative_intensity": 38, "raman_active": true, "kinetic_energy": "O 57%, P 42%", "motion": "stretches P–O antisymmetrically"}, {"frequency_cm-1": 1218, "symmetry": "B (⊥ b)", "relative_intensity": 6, "raman_active": true, "kinetic_energy": "O 59%, P 41%", "motion": "stretches P–O antisymmetrically"}]}, "ground_state": {"method": "r²SCAN+U", "program": "dft", "energy_above_hull_meV_per_atom": 0, "magnetic_order": "ferromagnetic", "kind_of_order_is_decided_in_this_method": false}, "notes_on_the_results": {"notes": ["The Born charges, as means over directions and each element's atoms, are 1.11 for Li, 3.85 for Ti, 3.83 for P and −1.80 for O. A line's dipole needn't follow from the mean Born charges, since their principal values run from 2.86 to 4.48 for P and from −3.71 to −0.95 for O.", "The remaining notes are on the crystal's structure and ground state.", "The magnetic order is undecided, since the lowest states are too close to rank with confidence.", "The gap depends on the order: in r²SCAN+U and on the same k-points, another state, with opposed spins and no net moment, has a gap that is 0.12 eV wider."]}, "run_times": {"this_property": ["r²SCAN+U finite-difference Γ-point phonons with their ground state (22 atoms, 60 k-points, spin-polarised): 53 min on 16 vCPUs (AMD EPYC).", "r²SCAN+U single point with Berry-phase polarisation, 67 runs (22 atoms, 96 k-points, spin-polarised): 18 to 42 s each on 16 vCPUs (AMD EPYC), summing to 33 min.", "HSE06 single point (22 atoms, 20 k-points, spin-polarised): 4.5 min on 16 vCPUs (AMD EPYC).", "HSE06 DFPT permittivity and Born charges with their ground state (22 atoms, 20 k-points, further k-points of its own for the field's response, spin-polarised): 3.9 min on 32 vCPUs (AMD EPYC).", "Together these used 26 vCPU-hours."]}}